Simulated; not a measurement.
{"formula": "Ca4AsS2Br", "space_group": "I4/mmm", "property": "spin–orbit splittings at the band edges", "method": {"name": "r²SCAN with spin–orbit coupling", "program": "dft", "known_error": "In our tests on 11 semiconductors with no atom heavier than tellurium, r²SCAN's split-off energies were typically 5% under the measured ones (in Carrier and Wei, arXiv:cond-mat/0403409), while its gaps are usually too narrow, and its spin splittings have had only one test against measurement (Sakano et al., arXiv:1205.3005)."}, "notes": ["The bands, and so the gap, were made self-consistent with spin–orbit coupling, with no atom moved.", "The crystal has an inversion, which with time reversal keeps every level twofold, so no band's spins are split.", "Coordinates of k are in the reciprocal axes of the conventional cell.", "The remaining notes are on the crystal's structure and ground state.", "The gap in r²SCAN+rVV10 is typically 20 to 30% too narrow, by our tests."], "values": {"r²SCAN_gap_without_the_coupling_eV": 1.68, "r²SCAN_gap_with_the_coupling_eV": 1.61, "valence_top_at": "zone-boundary point k = (0, 0, 1)", "conduction_bottom_at": "Γ", "valence_spin_splitting_meV": 0, "valence_spin_splitting_coefficient_α_eV_Å": 0, "conduction_spin_splitting_meV": 0, "conduction_spin_splitting_coefficient_α_eV_Å": 0}, "structure": {"cell": {"a": 5.808, "c": 11.759}, "sites": [["Ca", "4c", 0, 0.5, 0], ["Ca", "4e", 0, 0, 0.2375], ["As", "2a", 0, 0, 0], ["S", "4d", 0, 0.5, 0.25], ["Br", "2b", 0, 0, 0.5]], "relaxed_in": "r²SCAN+rVV10", "starting_structure": "a calculated one from the Alexandria database"}, "ground_state": {"method": "r²SCAN+rVV10", "program": "dft", "energy_above_hull_meV_per_atom": 42, "magnetic_order": "none"}, "notes_on_the_results": {"notes": ["Without the coupling, neither edge is a threefold level that lies clear of the other bands, so no split-off energy is given."]}, "run_times": {"this_property": ["r²SCAN single point, 2 runs (8 atoms): 8 s (75 k-points) and 8 s (200 k-points) on 4 vCPUs (Intel Xeon).", "r²SCAN single point with band energies, 2 runs (8 atoms, 75 k-points): 9 s (bands at 19 k-points) and 12 s (bands at 49 k-points) on 4 vCPUs (Intel Xeon).", "r²SCAN+SOC single point with band energies (8 atoms, 75 k-points, with a search for the band edges over many further k-points): 23 s on 16 vCPUs (Intel Xeon).", "Together these used 8.6 vCPU-minutes."]}}